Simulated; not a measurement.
{"formula": "Na2PdO2", "space_group": "Immm", "property": "point defect", "of": {"defect": "interstitial O"}, "method": {"name": "r²SCAN supercell at one k-point, searched from several starting structures in PBEsol, relaxed in VASP, given its energies by single points in our DFT code, corrected for its size, and set against HSE06's band edges", "program": "VASP 6.6.1 for the supercells' structures, with our DFT code for their energies, our DFT code for the band edges and the permittivity, our DFT code for the search for higher spins, and pydefect 0.10.1 for the correction", "known_error": "This sort of defect wasn't checked systematically, but donors' levels deeper than 0.1 eV were 0.4 eV from measured ones on average, and anion vacancies' 0.6 eV; formation energies were 0.5 eV off for Schottky and Frenkel pairs, nearly all in halides, and a like calculation of neutral oxygen vacancies was 0.8 eV off. All those tests but the oxygen vacancies' had VASP's energies for the supercells, and not our DFT code's. For those energies the cells weren't relaxed again in our DFT code, which would usually change the energies only slightly."}, "notes": ["Charges from 0 to −2 were calculated, in a supercell of 60 atoms whose images lie 9.5 Å apart. There, at one mean-value k-point, away from Γ, VASP relaxed nine defect structures with PBEsol, and then, with r²SCAN, the best at each charge that the defect held. A relaxation stops, often at its first step in the second functional, once it is predicted to gain under 4 meV more in the first or 8 meV in the second, and that gain is counted. One that runs out of steps may have up to 50 meV left. The size correction (after Kumagai and Oba) uses a static permittivity of 5.4 to 10.6 by axis.", "The remaining notes are on the crystal's structure and ground state.", "In our tests on compounds of Rh, Ir, Pd, Pt or Au with oxygen or a halogen, the gap in r²SCAN was typically 30 to 50% narrower than HSE06's, which may itself be too wide."], "caution": "Some of these results are doubtful; see the notes after them.", "values": {"host_band_gap_eV": 3.11, "stable_charges": null, "transition_levels": [{"charges": "0/-1", "above_valence_band_eV": null, "below_conduction_band_eV": null}], "formation_energy_with_fermi_level_at_valence_band_top_eV": {"0": null, "-1": 2.53}, "formation_energy_with_fermi_level_in_mid_gap_eV": null, "growth_for_these_energies": {"favours_the_defect": "most", "chemical_potentials_from_elements_at_0_K_eV": {"O": -1.33}, "in_equilibrium_with": ["solid Na₂PdO₃ (structure by analogy)"]}, "opposite_growth": {"chemical_potentials_from_elements_at_0_K_eV": {"O": -2.11}, "in_equilibrium_with": ["elemental Pd", "solid Na₂O from the Materials Project"], "adds_to_formation_energy_eV": 0.78}, "unpaired_electrons": {"0": 0, "-1": 1}}, "structure": {"cell": {"a": 3.071, "b": 4.549, "c": 9.63}, "sites": [["Na", "4i", 0, 0, 0.3201], ["Pd", "2a", 0, 0, 0], ["O", "4j", 0.5, 0, 0.14]], "relaxed_in": "r²SCAN", "starting_structure": "a calculated one, made by putting other elements into a structure from the Materials Project or the Crystallography Open Database and relaxing it with the learned potential PET-OMat"}, "ground_state": {"method": "r²SCAN", "program": "our DFT code", "energy_above_hull_meV_per_atom": 0, "magnetic_order": "none"}, "notes_on_the_results": {"notes": ["Aligned by the mean electrostatic potential, HSE06's valence-band top lies 0.90 eV below r²SCAN's, and its conduction-band bottom 0.65 eV above r²SCAN's, whose gap is 1.56 eV with the supercell's settings. Unless it is said below, a deep level stays put while those edges move, so its depth changes by that edge's shift.", "The formation energies and levels are from single points in our DFT code with r²SCAN, at the same k-point, on the structures that VASP relaxed: the perfect cell's and the defect's at charges of 0, −1 and −2. The elements' energies are our DFT code's too, as the chemical potentials are. The structures, the spins, the orbitals that decide which states count and the relaxation that follows a capture are VASP's. So are r²SCAN's own gap and band edges above.", "At a charge of −2, with two unpaired electrons and 53% of the atoms' spin on one Pd, it has 2 Pd at 2.14 to 2.54 Å and 4 Na at 2.21 Å. At a charge of −1, with one unpaired electron and 53% of the atoms' spin on one O, it has 4 Na at 2.21 Å and 2 Pd at 2.34 to 2.37 Å. At a charge of 0, it has 2 Pd at 2.19 Å and 4 Na at 2.24 Å.", "From its element at 0 K, whatever else that would form, it costs 1.33 eV less.", "Where a closed shell's last filled and first empty orbitals lay close in energy and were at least partly localised, our DFT code relaxed it in r²SCAN both without spin and as a triplet. For the charge of −2, where they lay 0.08 eV apart, the triplet was then relaxed in VASP too, and there it lies 0.18 eV lower than the closed shell, and so takes its place. No state with opposed spins and no net moment was sought.", "The following capture's numbers are only for information, and aren't settled, since the energy of one of its two charges isn't. At a charge of −1 the defect can capture a hole from the valence-band top, which frees 1.70 eV. The energy that the atoms then give to phonons is uncertain, since before they move the captured carrier may lie partly in a band, so it isn't given, and nor is what follows from it. Any error in HSE06's gap passes into these energies.", "No run was made at a positive charge, since the search stops where PBEsol shows no level of the defect's own for more holes, so such a state isn't ruled out.", "This method gives each carrier all of its band edge's move from r²SCAN to HSE06, or none of it, though a carrier may really take a part. Carriers that several atoms near the defect share are given none, which may leave the calculated state too low at a charge of 0. So the energy at a charge of 0 turns on that, and isn't settled. That leaves the list of stable charges and the level (0/−1) unsettled.", "At a charge of −2, but for the move of the conduction-band bottom to HSE06's, electrons are bound hardly more deeply than in the perfect crystal, if at all, and may lie on the host. So that charge isn't counted. Whether a charge more negative than −1 is stable isn't known, since that turns on an energy that this method can't give.", "These numbers aren't settled, and are only for information. The charges that came out stable are 0, −1 and −2. With the Fermi level at the valence-band top, the formation energy came out at 0.82 eV at a charge of 0 and 5.59 eV at −2. Counted from the valence-band top, the runs put the level (0/−1) at 1.70 eV and the level (−1/−2) at 3.07 eV. In mid-gap the formation energy came out at 0.82 eV.", "O₂ is taken as no richer than at 1000 K and 1 bar, and all else is at 0 K. With the Fermi level less than 0.58 eV below the conduction-band bottom its energy is below zero, so it would form until it had pushed the Fermi level back.", "Each charge's spin was chosen at a k-point that splits degenerate levels, and in PBEsol unless another came close there or a triplet was run as above, so a higher one may be the true one. Only its likeliest places were calculated, so a lower one may have been missed. Only the nearest neighbours are listed, so longer bonds may be left out. In such a compound of Pd, HSE06's gap may be too wide as well as too narrow, and the levels' depths err with it. The edges' error also passes into the formation energies of charged states, and of those with a shallow or localised carrier."]}, "run_times": {"this_property": ["Our DFT code, r²SCAN single point (5 atoms, 135 k-points): 7 s on 4 vCPUs (Intel Xeon).", "Our DFT code, HSE06 single point with band energies (5 atoms, 135 k-points, bands at 7 k-points): 34 s on 16 vCPUs (Intel Xeon).", "Our DFT code, r²SCAN single point with band energies (5 atoms, 384 k-points, bands at 4 k-points): 8 s on 4 vCPUs (Intel Xeon).", "Our DFT code, r²SCAN DFPT Γ-point phonons, permittivity and Born charges with their ground state (5 atoms, 240 k-points, further k-points of its own for the field's response): 12 s on 16 vCPUs (Intel Xeon).", "pydefect, finite-size charge corrections, 9 runs: 2 to 4 s each on 4 vCPUs (AMD EPYC), summing to 23 s.", "Our DFT code, r²SCAN relaxation of a supercell's atoms, to compare its spins, 2 runs (61 atoms, 1 k-point): 88 s (2 steps) and 13 min (spin-polarised, 12 steps) on 4 vCPUs (Intel Xeon).", "Our DFT code, r²SCAN single point, 4 runs (1 k-point): from 15 s (61 atoms) to 29 s (61 atoms, spin-polarised, charged cell) on 4 vCPUs (Intel Xeon), summing to 91 s.", "Its runs, timed or not, include those on the perfect crystal, and any on an element, but not those behind its hull of competing phases."]}}